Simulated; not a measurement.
{"formula": "Hf2Mn3Ge4", "space_group": "Fmmm", "property": "magnetic moments under pressure", "method": {"name": "r²SCAN, from cells of slightly less and more volume with the shape and atoms relaxed, at 0 K", "program": "dft", "known_error": "In our tests of r²SCAN on three strongly magnetic metals, the net moment's fall with pressure was within 12% of the measured one in two of them, but three times too small in YFe₂, and in 29 crystals whose d ln m/d ln V was 1 or more, another meta-GGA found no magnetic order in half, and typically differed by a factor of two in the rest."}, "notes": ["r²SCAN can give V, Cr or Mn moments that are too large, or that the real metal lacks, and may then make it far too soft. In one test, on ten metals in which a third or more of the atoms were of those elements and had at least 1 μB, three bulk moduli were 24 to 43% below the measured ones, and the rest within 18%.", "The values leave out spin–orbit coupling.", "The remaining notes are on the crystal's structure and ground state.", "r²SCAN can give a metal moments that are too large, or that the real one lacks, and can choose the wrong order."], "values": {"log_moment_slope_with_log_volume": 1.5, "hydrostatic_bulk_modulus_GPa": 139}, "structure": {"cell": {"a": 5.12, "b": 8.915, "c": 12.061}, "sites": [["Hf", "8i", 0, 0, 0.3648], ["Mn", "4a", 0, 0, 0], ["Mn", "8e", 0.25, 0.25, 0], ["Ge", "16m", 0, 0.1653, 0.1632]], "relaxed_in": "r²SCAN", "starting_structure": "a calculated one from the Alexandria database"}, "ground_state": {"method": "r²SCAN", "program": "dft", "energy_above_hull_meV_per_atom": 107, "magnetic_order": "ferromagnetic"}, "notes_on_the_results": {"notes": ["With 2% less and more volume (steps of 0.02 in ln V), and the shape and atoms relaxed, in the same magnetic order, the pressure changes by +2.94 and −2.63 GPa, which is a bulk modulus of 139 GPa. Each 1% of volume changes a by 0.36%, b by 0.36% and c by 0.27%.", "The integral of the spin density's size, which is 0.94 μB per atom, changes by −2.82% when squeezed and by +3.16% when stretched, so d ln m/d ln V is 1.50. The net moment changes by −0.097 and +0.121 μB per formula unit."]}, "run_times": {"this_property": ["r²SCAN relaxation in a fixed cell, 6 runs (9 atoms, 675 k-points, spin-polarised): from 17 s (3 steps) to 2.9 min (2 steps) on 16 vCPUs, summing to 5.5 min."]}}